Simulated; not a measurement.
{"formula": "Cs2(NO2)(NO3)", "space_group": "Ima2", "property": "band gap", "method": {"name": "HSE06, without phonons or spin–orbit coupling, but for the values that name the coupling", "program": "dft", "known_error": "In our tests on crystals other than halides to which it gave 4 to 6 eV, HSE06 missed 14 measured band gaps by 0.4 eV on average, nearly always too narrow, and 28 edges of absorption by as much, either way."}, "notes": ["The nitrite ion also absorbs light near 3.5 eV, by an excitation within the ion, which a band gap leaves out (in water at 354 nm: Holliman et al., 2017, Sci. Rep. 7, 11105).", "HSE06's band edges were sought on its k-mesh, at points where the ground state's bands lie at or near their edges, and where its own levels pointed to a narrower gap. So a place that symmetry doesn't fix is usually taken from those bands, and is only rough.", "Coordinates of k are in the reciprocal axes of the conventional cell."], "values": {"band_gap_eV": 4.25, "gap_type": "indirect", "valence_top_at": "near k = (0.11, 0.43, 0)", "conduction_bottom_at": "zone-boundary point k = (0, 0.5, 0.5)", "least_direct_gap_eV": 4.34, "least_direct_gap_at": "zone-boundary point k = (0, 0.5, 0.5)", "band_gap_with_spin_orbit_eV": 4.25}, "structure": {"cell": {"a": 17.398, "b": 6.63, "c": 5.996}, "sites": [["Cs", "8c", 0.1149, 0.006, 0], ["N", "4a", 0, 0, 0.4942], ["N", "4b", 0.25, 0.024, 0.4532], ["O", "4b", 0.25, 0.1737, 0.324], ["O", "8c", -0.0011, 0.1593, 0.6081], ["O", "8c", 0.1874, 0.5505, 0.0157]], "relaxed_in": "r²SCAN", "starting_structure": "a calculated one from the Alexandria database"}, "ground_state": {"method": "r²SCAN", "program": "dft", "energy_above_hull_meV_per_atom": 10, "band_gap_eV": 2.84, "magnetic_order": "none"}, "notes_on_the_results": {"notes": ["Spin–orbit coupling doesn't change the gap in r²SCAN on this structure, and so is taken not to change HSE06's."]}, "run_times": {"this_property": ["HSE06 single point with band energies (18 atoms, 32 k-points, bands at 5 k-points): 34 s on 16 vCPUs (AMD EPYC).", "r²SCAN+SOC single point with band energies (18 atoms, 32 k-points, with a search for the band edges over many further k-points): 43 s on 16 vCPUs (AMD EPYC).", "Together these used 21 vCPU-minutes.", "Of these, the runs added for a study of the band edges with spin–orbit coupling (methods run: r²SCAN+SOC) used 11 vCPU-minutes.", "A calculation may also rest on runs that weren't added for it."]}}